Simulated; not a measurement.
{"formula": "Er5C2Br9", "space_group": "P2_1/c", "property": "effective masses", "method": {"name": "r²SCAN+rVV10 without spin–orbit coupling or phonons, as the bare bands' conductivity masses, averaged over each edge's carriers at 300 K", "program": "Our DFT code and BoltzTraP2 26.3.1"}, "notes": ["A carrier's mass is the harmonic mean over directions.", "The distance to the next band is the least at one k-point, among the states within 0.1 eV of the edge.", "A density-of-states mass gives the effective density of states at 300 K, and can lie under the conductivity mass where a band isn't parabolic.", "Real 4f levels, which are left out, can lie within the gap, and then take the place of a band edge.", "Values are capped at 50 mₑ. A heavier mass is only rough, and the interpolation's noise can make it far too light.", "Coordinates of k are in the reciprocal axes of the conventional cell.", "The remaining notes are on the crystal's structure and ground state.", "Er is calculated as trivalent, with its 4f electrons held in the core, so their moment and levels are left out. Its PAW file is pslibrary's, regenerated with an added f projector that was set by agreement with VASP."], "caution": "Some of these results are doubtful; see the notes after them.", "structure": {"cell": {"a": 9.664, "b": 16.108, "c": 13.1, "beta": 121.3}, "sites": [["Er", "4e", 0.0018, 0.0565, 0.2628], ["Er", "4e", 0.0107, 0.6623, 0.7217], ["Er", "4e", 0.1647, 0.042, 0.0361], ["Er", "4e", 0.2192, 0.6864, 0.5539], ["Er", "4e", 0.3628, 0.5576, 0.8123], ["C", "4e", 0.072, 0.5294, 0.6697], ["C", "4e", 0.129, 0.589, 0.6182], ["Br", "4e", 0.086, 0.1993, 0.1712], ["Br", "4e", 0.0953, 0.0682, 0.6503], ["Br", "4e", 0.1016, 0.6911, 0.1406], ["Br", "4e", 0.2897, 0.1765, 0.9688], ["Br", "4e", 0.3092, 0.6827, 0.94], ["Br", "4e", 0.3116, 0.5676, 0.4429], ["Br", "4e", 0.317, 0.059, 0.4607], ["Br", "4e", 0.4775, 0.0659, 0.2397], ["Br", "4e", 0.484, 0.1821, 0.7457]], "relaxed_in": "r²SCAN+rVV10", "starting_structure": "a measured one from the Crystallography Open Database"}, "values": {"electron_mass_mₑ": 6.4, "electron_masses_by_direction_mₑ": {"at 16° from the normal to the ab plane": 2.4, "at 16° from a": 23, "along b": "over 50"}, "electron_density_of_states_mass_mₑ": 6.9, "effective_density_of_conduction_states_at_300_K_per_cm3": 4.5e+20, "conduction_bottom_at": "zone-boundary point k = (0, 0.5, 0.5)", "distance_to_the_next_conduction_band_eV": 0.0, "hole_mass_mₑ": 14, "hole_masses_by_direction_mₑ": {"at 8° from the normal to the ab plane": 7.5, "along b": 24, "at 8° from a": 27}, "hole_density_of_states_mass_mₑ": 8.5, "effective_density_of_valence_states_at_300_K_per_cm3": 6.2e+20, "valence_top_at": "zone-boundary point k = (0.5, 0, 0)", "distance_to_the_next_valence_band_eV": 0.0}, "ground_state": {"method": "r²SCAN+rVV10", "program": "our DFT code", "energy_above_hull_meV_per_atom": 0, "magnetic_order_without_4f_moments": "none"}, "notes_on_the_results": {"notes": ["Electrons, whose edge lies at the zone-boundary point k = (0, 0.5, 0.5): 2.44 mₑ at 16° from the normal to the ab plane, 23.0 at 16° from a and 61 along b, with a harmonic mean of 6.38. Their density-of-states mass, with all bands and valleys, is 6.87 mₑ. Two bands meet at the edge, to within 5 meV.", "The remaining notes are on the crystal's structure and ground state.", "At its size, the gap in r²SCAN+rVV10 is typically 20 to 40% too narrow, by our tests, and can be under half the real one."], "on_the_method": {"known_error": "We have no test on bands as narrow as its electrons' and holes', whose masses depend strongly on the functional, and whose real carriers often hop as small polarons."}}, "run_times": {"this_property": ["Our DFT code, r²SCAN+rVV10 single point with band energies, 4 runs (64 atoms, 20 k-points): from 96 s (bands at 17 k-points) to 12 min (bands at 320 k-points) on 16 vCPUs, summing to 20 min.", "BoltzTraP2, band interpolation and Boltzmann transport (64 atoms, 8 bands, 93 irreducible k-points): 3 s on 4 vCPUs (AMD EPYC).", "Together these used 5.4 vCPU-hours."]}}